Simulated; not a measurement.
{"formula": "Y2Rh12P7", "space_group": "P-3", "property": "relaxed structure and formation energy", "method": {"name": "r²SCAN", "program": "dft", "known_error": "On compounds other than oxides and halides in our tests, it missed measured formation enthalpies by 0.06 eV per atom and volumes by 1.6% on average. Its competing phases and elements may have used any of our builds. Put on one zero, their energies agreed within 0.13 meV per atom in nine of ten, but about one magnetic run in fifty ended in another state."}, "notes": ["A learned potential took the relaxation's first steps, and DFT finished it. No distortion of lower symmetry was looked for, except any that an order of spins or orbitals brings, so the crystal may be unstable against one.", "The hull is built from a list of measured and predicted phases of these elements, in the same method. Most of those were relaxed by a learned potential and then loosely by DFT, which in a few left the potential's cell as it was.", "In our tests the cohesive energies of 22 transition metals missed by 0.4 eV per atom on average, and a compound carries its elements' errors in proportion.", "The states at the Fermi level are averaged over about 0.1 eV.", "A label such as Rh1 counts that element's sites, in the structure's order.", "The formation energy is relative to hcp Y (ferromagnetic in r²SCAN, unlike the real metal; the moments lower that metal by about 40 meV per Y atom), fcc Rh and black P (measured enthalpies usually start from red P or else from white P, which lies higher).", "Our list of phases has no other structure of this formula, so none was compared.", "The relaxed crystal is itself among the listed phases, one from the Materials Project."], "structure": {"cell": {"a": 9.522, "c": 3.855}, "sites": [["Y", "2d", "1/3", "2/3", 0.2492], ["Rh", "6g", 0.0675, 0.4494, 0.7495], ["Rh", "6g", 0.1093, 0.2611, 0.25], ["P", "1a", 0, 0, 0], ["P", "6g", 0.1194, 0.7141, 0.745]], "relaxed_in": "r²SCAN", "before_relaxation": {"source": "a calculated one from the Materials Project", "space_group": "P-3", "cell": {"a": 9.52, "c": 3.861}, "sites": [["Y", "2d", "1/3", "2/3", 0.2495], ["Rh", "6g", 0.0681, 0.4501, 0.7496], ["Rh", "6g", 0.1089, 0.2607, 0.2505], ["P", "1a", 0, 0, 0], ["P", "6g", 0.1197, 0.7142, 0.7443]]}}, "values": {"formation_energy_eV_per_atom": -1.017, "energy_above_hull_meV_per_atom": 19, "cohesive_energy_eV_per_atom": 5.65, "band_gap_eV": 0.0, "states_at_fermi_level_per_eV_per_atom": 0.63, "unenhanced_sommerfeld_coefficient_mJ_per_K2_per_mol_of_atoms": 1.48, "density_g_per_cm3": 8.94, "volume_Å3_per_atom": 14.41, "magnetic_order": "none", "dimensions_of_bonding": 3, "is_polar": false, "nearest_neighbours_Å": {"Rh–P": 2.31, "Y–P": 2.99}, "neighbours": {"Y": "6 P (3 at 2.99 and 3 at 3.01 Å) and 12 Rh (6 at 3.03, 3 at 3.35 and 3 at 3.40 Å) [YP₆ trigonal prism]", "Rh1": "4 P at 2.31 to 2.57 Å, 5 Rh at 2.74 to 2.84 Å and 3 Y (2 at 3.03 and 1 at 3.40 Å) [RhP₄ tetrahedron, uneven bonds, angles 98 to 118°]", "Rh2": "4 P at 2.31 to 2.49 Å, 7 Rh at 2.79 to 2.90 Å and 1 Y at 3.35 Å", "P1": "6 Rh at 2.37 Å", "P2": "7 Rh at 2.31 to 2.57 Å and 2 Y at 2.99 and 3.01 Å"}, "shortest_distances_of_other_pairs_Å": {"Y–Y": 3.86}, "lowest_mixture_of_other_formulas": [{"formula": "Y6Rh20P13", "space_group": "P-3", "share_of_atoms": 0.619, "formation_energy_eV_per_atom": -1.153, "structure_is_by_analogy": true}, {"formula": "Rh2P", "space_group": "Fm-3m", "share_of_atoms": 0.381, "formation_energy_eV_per_atom": -0.844, "structure_is_from": "the Materials Project"}], "energy_above_that_mixture_meV_per_atom": 19}, "notes_on_the_results": {"notes": ["Through its 6 P, Y shares faces with 2 Y, edges with 12 Rh, and corners with 18 Rh. Through its 4 P, Rh1 shares edges with 3 Y and 5 Rh, and corners with 2 Y and 14 Rh (Rh–P–Rh 98 to 144°). Through its 4 P, Rh2 shares edges with 1 Y and 5 Rh, and corners with 4 Y and 13 Rh (Rh–P–Rh 75 to 180°).", "No lower state came from starting with parallel or opposed spins."]}, "run_times": {"relaxation_and_ground_state": ["The learned potential PET-MAD, first guess at the structure, which DFT may not use (21 atoms): 22 s on 4 vCPUs (AMD EPYC).", "r²SCAN single point (21 atoms, 36 k-points, spin-polarised): 22 s on 4 vCPUs (AMD EPYC).", "r²SCAN single point, 12 runs: from 6 s (21 atoms, 144 k-points, light settings) to 29 s (42 atoms, 72 k-points, spin-polarised, light settings) on 16 vCPUs (AMD EPYC), summing to 3.1 min.", "r²SCAN relaxation (21 atoms, 144 k-points, 7 steps): 20 s on 16 vCPUs (AMD EPYC).", "r²SCAN single point with band energies (21 atoms, 160 k-points, bands at 128 k-points): 21 s on 16 vCPUs (AMD EPYC).", "Together these used 63 vCPU-minutes."]}}